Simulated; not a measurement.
{"formula": "Ti10Sn3Bi3", "space_group": "P-62m", "property": "relaxed structure and formation energy", "method": {"name": "r²SCAN", "program": "dft", "known_error": "On alloys and other crystals with few anions or none in our tests, it missed measured formation enthalpies by 0.05 eV per atom and volumes by 1.5% on average. Its competing phases and elements may have used any of our builds. Put on one zero, their energies agreed within 0.13 meV per atom in nine of ten, but about one magnetic run in fifty ended in another state."}, "notes": ["The values with spin–orbit coupling rest on a further run, with no atom moved and the spins started along c. All the others leave it out. In our tests on four compounds of Pb, formation energies lay 0.12 eV per atom below measured enthalpies on average without the coupling, and 0.03 below with it.", "The hull is built from a list of measured and predicted phases of these elements, in the same method. Most of those were relaxed by a learned potential and then loosely by DFT, which in a few left the potential's cell as it was.", "In our tests the cohesive energies of 22 transition metals missed by 0.4 eV per atom on average, and a compound carries its elements' errors in proportion.", "Without spin–orbit coupling, which lowers free atoms of Tl, Pb, Bi and Po, the cohesive energy is too high.", "The states at the Fermi level are averaged over about 0.1 eV.", "A label such as Ti1 counts that element's sites, in the structure's order.", "The formation energy is relative to ω-Ti (lower in r²SCAN than its usual form), grey Sn and rhombohedral Bi.", "Our list of phases has no other structure of this formula, so none was compared.", "r²SCAN puts grey tin, the reference for Sn, about 0.1 eV per atom too far below white tin, the metal (against the real difference in Mehl et al., arXiv:2010.07168). So a metal's formation energy can be about 0.1 eV too high for each Sn atom, as our fit to measured intermetallics also finds, with a wide scatter. That changes its energy above the hull only where elemental Sn is a competing phase."], "caution": "Some of these results are doubtful; see the notes after them.", "values": {"formation_energy_eV_per_atom": -0.275, "energy_above_hull_meV_per_atom": 53, "cohesive_energy_eV_per_atom": 4.24, "band_gap_eV": 0.0, "states_at_fermi_level_per_eV_per_atom": 0.59, "unenhanced_sommerfeld_coefficient_mJ_per_K2_per_mol_of_atoms": 1.39, "density_g_per_cm3": 7.72, "volume_Å3_per_atom": 19.66, "magnetic_order": "ferromagnetic", "kind_of_order_is_decided_in_this_method": false, "net_moment_μB_per_formula_unit": 2.66, "formation_energy_with_spin_orbit_eV_per_atom": -0.254, "band_gap_with_spin_orbit_eV": 0.0, "states_at_fermi_level_with_spin_orbit_per_eV_per_atom": 0.6, "dimensions_of_bonding": 3, "is_polar": false, "nearest_neighbours_Å": {"Ti–Ti": 2.63, "Ti–Sn": 2.73, "Ti–Bi": 2.83}, "neighbours": {"Ti1": "3 Sn (2 at 2.73 and 1 at 2.94 Å), 2 Bi at 2.97 Å and 8 Ti (4 at 3.33 and 4 at 3.37 Å)", "Ti2": "3 Bi (2 at 2.83 and 1 at 3.12 Å), 6 Ti (2 at 3.04 and 4 at 3.37 Å) and 2 Sn at 3.04 Å", "Ti3": "5 Ti (1 at 2.63, 1 at 2.84 and 3 at 3.33 Å), 3 Bi at 2.86 Å and 3 Sn at 2.87 Å", "Sn": "9 Ti at 2.73 to 3.04 Å and 2 Bi at 3.27 Å", "Bi": "9 Ti at 2.83 to 3.12 Å and 2 Sn at 3.27 Å"}, "lowest_mixture_of_other_formulas": [{"formula": "Ti2Sn", "space_group": "P6_3/mmc", "share_of_atoms": 0.562, "formation_energy_eV_per_atom": -0.382, "structure_is_from": "the Materials Project"}, {"formula": "Ti5Bi4", "space_group": "I4/m", "share_of_atoms": 0.375, "formation_energy_eV_per_atom": -0.259, "structure_is_from": "Alexandria"}, {"formula": "Ti2Bi", "space_group": "I4/mmm", "share_of_atoms": 0.062, "formation_energy_eV_per_atom": -0.248, "structure_is_from": "the Materials Project"}], "energy_above_that_mixture_meV_per_atom": 53}, "structure": {"cell": {"a": 8.146, "c": 5.475}, "sites": [["Ti", "3f", 0.2602, 0, 0], ["Ti", "3g", 0.7846, 0, 0.5], ["Ti", "4h", "1/3", "2/3", 0.2403], ["Sn", "3f", 0.6212, 0, 0], ["Bi", "3g", 0.4014, 0, 0.5]], "relaxed_in": "r²SCAN", "before_relaxation": {"source": "a calculated one from the Alexandria database", "space_group": "P-62m", "cell": {"a": 8.186, "c": 5.479}, "sites": [["Ti", "3f", 0.2594, 0, 0], ["Ti", "3g", 0.7943, 0, 0.5], ["Ti", "4h", "1/3", "2/3", 0.2394], ["Sn", "3f", 0.622, 0, 0], ["Bi", "3g", 0.4028, 0, 0.5]]}}, "notes_on_the_results": {"notes": ["DFT reaches this structure both by itself and after a learned potential has taken the relaxation's first steps. No distortion of lower symmetry was looked for, except any that an order of spins or orbitals brings, so the crystal may be unstable against one.", "The magnetic order is undecided, since the lowest states are too close to rank with confidence. DFT often gives a metal weak moments that the real one lacks, so this one's may not be real."]}, "run_times": {"relaxation_and_ground_state": ["The learned potential PET-MAD, first guess at the structure, which DFT may not use (16 atoms): 14 s on 4 vCPUs (AMD EPYC).", "r²SCAN single point, 5 runs (16 atoms): from 22 s (175 k-points, light settings) to 62 s (45 k-points, spin-polarised) on 4 vCPUs (Intel Xeon), summing to 3.6 min.", "r²SCAN single point, 15 runs (spin-polarised): from 9 s (16 atoms, 200 k-points, light settings) to 3.1 min (32 atoms, 126 k-points, light settings) on 16 vCPUs (AMD EPYC), summing to 10 min.", "r²SCAN relaxation, 2 runs (16 atoms, spin-polarised): 16 s (80 k-points, 5 steps) and 45 s (175 k-points, 8 steps) on 16 vCPUs (AMD EPYC).", "r²SCAN single point, 2 runs (16 atoms, 175 k-points, spin-polarised, light settings): 81 s to 7.6 min each on 16 vCPUs.", "r²SCAN single point with band energies (16 atoms, 360 k-points, bands at 78 k-points, spin-polarised): 45 s on 16 vCPUs (AMD EPYC).", "r²SCAN single point with density of states (16 atoms, 96 k-points, 768-point k-mesh for the density of states, spin-polarised): 27 s on 16 vCPUs (AMD EPYC).", "r²SCAN+SOC single point with density of states (16 atoms, 96 k-points, 768-point k-mesh for the density of states): 79 s on 16 vCPUs (AMD EPYC).", "Together these used 6.3 vCPU-hours."]}}